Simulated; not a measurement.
{"formula": "Ca3Ga3TaSi2O14", "space_group": "P321", "property": "infrared spectrum", "method": {"name": "r²SCAN, from the harmonic vibrations at Γ and the Born charges", "program": "dft", "known_error": "In our tests of r²SCAN on 200 measured infrared and Raman lines of 41 crystals, half of the frequencies were within 1.6% and nine in ten within 7%, soft ones worst, but no intensity was compared with a measurement."}, "notes": ["By symmetry, the optical modes are 10A1, seen in Raman spectra alone; 12A2, seen in infrared spectra alone; and 22E, seen in both Raman and infrared spectra.", "Only a few kinds of bond are examined in naming a mode's motion, so it may also stretch others.", "The lines are at their harmonic, transverse frequencies. Stability away from Γ wasn't calculated. Intensities are areas, averaged over directions and for a mole of the formula as it's written. A relative one has the largest as 100, and is null where symmetry forbids the line. Brackets give the direction of the field that is absorbed. Only the main shares of the kinetic energy are given.", "The values leave out spin–orbit coupling.", "The remaining notes are on the crystal's structure and ground state.", "In a wide-gap oxide of Ti, V, Nb, Ta, Mo or W, the gap in r²SCAN is typically 0 to 15% below the measured edge of absorption, by our tests."], "structure": {"cell": {"a": 8.105, "c": 4.978}, "sites": [["Ca", "3e", 0.4235, 0, 0], ["Ga", "3f", 0.7448, 0, 0.5], ["Ta", "1a", 0, 0, 0], ["Si", "2d", "1/3", "2/3", 0.5511], ["O", "2d", "1/3", "2/3", 0.2304], ["O", "6g", 0.0846, 0.2252, 0.2361], ["O", "6g", 0.1554, 0.679, 0.6903]], "relaxed_in": "r²SCAN", "starting_structure": "a measured one from the Crystallography Open Database"}, "values": {"infrared_active_lines": 34, "strongest_line_cm-1": 600, "its_intensity_km_per_mol": 2883, "total_intensity_km_per_mol": 16683, "highest_polar_longitudinal_frequency_cm-1": 1038, "lines": [{"frequency_cm-1": 47, "symmetry": "A2 (∥ c)", "relative_intensity": 8, "raman_active": false, "kinetic_energy": "O 76%, Ca 17%", "motion": "turns SiO₄ groups"}, {"frequency_cm-1": 71, "symmetry": "E (⊥ c)", "relative_intensity": 21, "raman_active": true, "kinetic_energy": "Ca 75%, O 17%"}, {"frequency_cm-1": 107, "symmetry": "A2 (∥ c)", "relative_intensity": 3, "raman_active": false, "kinetic_energy": "O 42%, Ta 21%, Ga 15%"}, {"frequency_cm-1": 111, "symmetry": "E (⊥ c)", "relative_intensity": 1, "raman_active": true, "kinetic_energy": "Ga 54%, O 22%, Ta 16%"}, {"frequency_cm-1": 139, "symmetry": "A2 (∥ c)", "relative_intensity": 9, "raman_active": false, "kinetic_energy": "Ca 43%, O 33%, Ga 22%"}, {"frequency_cm-1": 146, "symmetry": "E (⊥ c)", "relative_intensity": 10, "raman_active": true, "kinetic_energy": "O 36%, Ca 35%, Ta 18%"}, {"frequency_cm-1": 155, "symmetry": "E (⊥ c)", "relative_intensity": 0, "raman_active": true, "kinetic_energy": "Ga 37%, O 37%"}, {"frequency_cm-1": 157, "symmetry": "A1", "relative_intensity": null, "raman_active": true, "kinetic_energy": "Ga 41%, Ca 30%, O 23%"}, {"frequency_cm-1": 165, "symmetry": "A2 (∥ c)", "relative_intensity": 7, "raman_active": false, "kinetic_energy": "O 33%, Ca 32%, Ta 22%"}, {"frequency_cm-1": 171, "symmetry": "E (⊥ c)", "relative_intensity": 0, "raman_active": true, "kinetic_energy": "O 65%"}, {"frequency_cm-1": 199, "symmetry": "A1", "relative_intensity": null, "raman_active": true, "kinetic_energy": "O 72%, Si 17%"}, {"frequency_cm-1": 207, "symmetry": "E (⊥ c)", "relative_intensity": 4, "raman_active": true, "kinetic_energy": "Ga 35%, O 34%, Ca 28%"}, {"frequency_cm-1": 230, "symmetry": "E (⊥ c)", "relative_intensity": 38, "raman_active": true, "kinetic_energy": "Ca 58%, O 33%"}, {"frequency_cm-1": 233, "symmetry": "E (⊥ c)", "relative_intensity": 8, "raman_active": true, "kinetic_energy": "O 34%, Ca 33%, Ga 32%"}, {"frequency_cm-1": 241, "symmetry": "A1", "relative_intensity": null, "raman_active": true, "kinetic_energy": "Ca 49%, O 37%"}, {"frequency_cm-1": 249, "symmetry": "A2 (∥ c)", "relative_intensity": 5, "raman_active": false, "kinetic_energy": "Ga 51%, Ca 24%, O 16%"}, {"frequency_cm-1": 270, "symmetry": "A1", "relative_intensity": null, "raman_active": true, "kinetic_energy": "O 70%, Si 15%"}, {"frequency_cm-1": 273, "symmetry": "E (⊥ c)", "relative_intensity": 7, "raman_active": true, "kinetic_energy": "O 69%, Ga 24%"}, {"frequency_cm-1": 291, "symmetry": "A2 (∥ c)", "relative_intensity": 2, "raman_active": false, "kinetic_energy": "Ga 40%, Ta 24%, O 22%"}, {"frequency_cm-1": 299, "symmetry": "E (⊥ c)", "relative_intensity": 4, "raman_active": true, "kinetic_energy": "O 67%, Ca 22%"}, {"frequency_cm-1": 311, "symmetry": "E (⊥ c)", "relative_intensity": 0, "raman_active": true, "kinetic_energy": "O 82%"}, {"frequency_cm-1": 320, "symmetry": "A2 (∥ c)", "relative_intensity": 25, "raman_active": false, "kinetic_energy": "Ca 45%, O 43%"}, {"frequency_cm-1": 333, "symmetry": "E (⊥ c)", "relative_intensity": 6, "raman_active": true, "kinetic_energy": "O 82%"}, {"frequency_cm-1": 367, "symmetry": "A1", "relative_intensity": null, "raman_active": true, "kinetic_energy": "O 66%, Ga 29%"}, {"frequency_cm-1": 447, "symmetry": "E (⊥ c)", "relative_intensity": 62, "raman_active": true, "kinetic_energy": "O 78%, Si 15%", "motion": "bends SiO₄ groups"}, {"frequency_cm-1": 465, "symmetry": "E (⊥ c)", "relative_intensity": 0, "raman_active": true, "kinetic_energy": "O 85%", "motion": "bends SiO₄ groups"}, {"frequency_cm-1": 485, "symmetry": "E (⊥ c)", "relative_intensity": 5, "raman_active": true, "kinetic_energy": "O 91%"}, {"frequency_cm-1": 522, "symmetry": "A2 (∥ c)", "relative_intensity": 7, "raman_active": false, "kinetic_energy": "O 89%"}, {"frequency_cm-1": 538, "symmetry": "E (⊥ c)", "relative_intensity": 52, "raman_active": true, "kinetic_energy": "O 81%"}, {"frequency_cm-1": 568, "symmetry": "E (⊥ c)", "relative_intensity": 2, "raman_active": true, "kinetic_energy": "O 68%, Si 21%", "motion": "bends SiO₄ groups"}, {"frequency_cm-1": 585, "symmetry": "A1", "relative_intensity": null, "raman_active": true, "kinetic_energy": "O 98%"}, {"frequency_cm-1": 600, "symmetry": "A2 (∥ c)", "relative_intensity": 100, "raman_active": false, "kinetic_energy": "O 79%, Ga 16%", "motion": "stretches Ga–O"}, {"frequency_cm-1": 613, "symmetry": "E (⊥ c)", "relative_intensity": 1, "raman_active": true, "kinetic_energy": "O 77%"}, {"frequency_cm-1": 622, "symmetry": "A1", "relative_intensity": null, "raman_active": true, "kinetic_energy": "O 82%, Si 15%", "motion": "bends SiO₄ groups"}, {"frequency_cm-1": 629, "symmetry": "A2 (∥ c)", "relative_intensity": 0, "raman_active": false, "kinetic_energy": "O 85%", "motion": "bends SiO₄ groups"}, {"frequency_cm-1": 648, "symmetry": "E (⊥ c)", "relative_intensity": 38, "raman_active": true, "kinetic_energy": "O 93%", "motion": "stretches Ga–O"}, {"frequency_cm-1": 700, "symmetry": "E (⊥ c)", "relative_intensity": 1, "raman_active": true, "kinetic_energy": "O 92%", "motion": "stretches Ga–O"}, {"frequency_cm-1": 799, "symmetry": "A1", "relative_intensity": null, "raman_active": true, "kinetic_energy": "O 98%"}, {"frequency_cm-1": 873, "symmetry": "E (⊥ c)", "relative_intensity": 78, "raman_active": true, "kinetic_energy": "O 64%, Si 36%", "motion": "stretches Si–O antisymmetrically"}, {"frequency_cm-1": 884, "symmetry": "A2 (∥ c)", "relative_intensity": 4, "raman_active": false, "kinetic_energy": "O 97%", "motion": "stretches Si–O symmetrically"}, {"frequency_cm-1": 886, "symmetry": "A1", "relative_intensity": null, "raman_active": true, "kinetic_energy": "O 98%", "motion": "stretches Si–O symmetrically"}, {"frequency_cm-1": 928, "symmetry": "E (⊥ c)", "relative_intensity": 28, "raman_active": true, "kinetic_energy": "O 66%, Si 34%", "motion": "stretches Si–O antisymmetrically"}, {"frequency_cm-1": 996, "symmetry": "A2 (∥ c)", "relative_intensity": 39, "raman_active": false, "kinetic_energy": "O 56%, Si 44%", "motion": "stretches Si–O antisymmetrically"}, {"frequency_cm-1": 998, "symmetry": "A1", "relative_intensity": null, "raman_active": true, "kinetic_energy": "O 57%, Si 43%", "motion": "stretches Si–O antisymmetrically"}]}, "ground_state": {"method": "r²SCAN", "program": "dft", "energy_above_hull_meV_per_atom": 4, "magnetic_order": "none"}, "notes_on_the_results": {"notes": ["The Born charges, as means over directions and each element's atoms, are 2.49 for Ca, 2.97 for Ga, 5.75 for Ta, 3.09 for Si and −2.02 for O. A line's dipole needn't follow from the mean Born charges, since their principal values run from 5.03 to 7.20 for Ta and from −3.34 to −1.35 for O."]}, "run_times": {"this_property": ["r²SCAN DFPT Γ-point phonons, permittivity and Born charges with their ground state (23 atoms, 36 k-points, further k-points of its own for the field's response): 78 s on 16 vCPUs (Intel Xeon)."]}}